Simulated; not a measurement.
{"formula": "Ba2NpSnS6", "space_group": "P2_1/c", "property": "Bader charges", "method": {"name": "r²SCAN+rVV10, with Bader's analysis of the density", "program": "our DFT code", "known_error": "In our tests on over 100 crystals, our DFT code's and VASP's mean charges of an element differed by 0.01 e in the median, and by about 0.3 e at most, in perchlorates, where our DFT code's match a calculation with all the electrons."}, "notes": ["A Bader charge is not an oxidation state: in a salt it's usually smaller, and in an alloy it also counts how the atoms share the space.", "Our own script averages the atoms' charges, and gives any maximum of the density on a bond between two like atoms of a non-metal or metalloid to those atoms.", "The values leave out spin–orbit coupling.", "The remaining notes are on the crystal's structure and ground state.", "A partly filled 5f shell has several states in r²SCAN, and a calculation can end in one that is up to 0.1 eV per atom above the lowest, with another gap and another ranking of the magnetic orders.", "The ground state's moments on neptunium are the spins alone, without the orbital moments that spin–orbit coupling brings. The real moments on neptunium, and their order, may be quite different, or they may vanish.", "r²SCAN puts the filled 5f levels of neptunium too high and the empty ones too low, so the real gap may be much wider than r²SCAN's.", "r²SCAN+rVV10 can choose the wrong magnetic order, or give one to a crystal that really has none."], "structure": {"cell": {"a": 7.101, "b": 7.247, "c": 12.361, "beta": 124.75}, "sites": [["Ba", "4e", 0.2664, 0.0584, 0.7517], ["Np", "2a", 0, 0, 0], ["Sn", "2d", 0.5, 0, 0.5], ["S", "4e", 0.179, 0.0074, 0.2552], ["S", "4e", 0.2485, 0.6992, 0.0394], ["S", "4e", 0.3402, 0.2093, 0.0386]], "relaxed_in": "r²SCAN+rVV10", "starting_structure": "a calculated one from the Alexandria database"}, "values": {"mean_charges_e": {"Ba": 1.52, "Np": 1.99, "Sn": 1.74, "S": -1.13}, "mean_basin_volumes_Å3": {"Ba": 26.7, "Np": 18.7, "Sn": 14.3, "S": 29.1}}, "ground_state": {"method": "r²SCAN+rVV10", "program": "our DFT code", "energy_above_hull_meV_per_atom": 37, "magnetic_order": "ferromagnetic"}, "run_times": {"this_property": ["Our DFT code, r²SCAN+rVV10 single point with Bader charges (20 atoms, 96 k-points, spin-polarised): 11 min on 16 vCPUs (Intel Xeon)."]}}